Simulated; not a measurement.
{"formula": "Sr2NbO4", "space_group": "I4/mmm", "property": "plasma frequency and Fermi velocity", "method": {"name": "r²SCAN", "program": "The DFT code and BoltzTraP2 26.3.1", "known_error": "In our tests on 28 metals, its plasma frequencies missed the measured ones by 13% in the median and were mostly too high, most of all in the magnets Fe and FeSn, at 1.7 and 2.6 times the measured."}, "notes": ["BoltzTraP2 interpolated the bands from 624 irreducible k-points. The sums over the Fermi surface are at 300 K, without spin–orbit coupling. The plasma frequency is Drude's, unscreened. All electrons are taken to have one mean free path λ, which isn't calculated. Correlations that make electrons heavier are left out.", "These are the figures of the magnetic order that is given, and can change much with that order.", "The remaining notes are on the crystal's structure and ground state.", "Without a U, r²SCAN can turn an insulating oxide or halide with moments into a metal.", "r²SCAN can give a metal moments that are too large, or that the real one lacks, and can choose the wrong order."], "structure": {"cell": {"a": 4.006, "c": 12.738}, "sites": [["Sr", "4e", 0, 0, 0.3532], ["Nb", "2a", 0, 0, 0], ["O", "4c", 0, 0.5, 0], ["O", "4e", 0, 0, 0.1635]], "relaxed_in": "r²SCAN", "starting_structure": "a calculated one from the Alexandria database"}, "values": {"plasma_frequency_eV": 2.95, "rms_fermi_velocity_1e5_m_per_s": 4.6, "resistivity_times_mean_free_path_1e-16_ohm_m2": 28.3, "lowest_plasma_frequency_eV": 0.3, "highest_plasma_frequency_eV": 3.6, "resistivity_times_mean_free_path_along_best_axis_1e-16_ohm_m2": 18.9, "resistivity_times_mean_free_path_along_worst_axis_1e-16_ohm_m2": null}, "ground_state": {"method": "r²SCAN", "program": "dft", "energy_above_hull_meV_per_atom": 28, "magnetic_order": "antiferromagnetic"}, "notes_on_the_results": {"notes": ["The plasma frequency is 3.60 eV in the ab plane and 0.30 along c, with a root mean square of 2.95.", "The resistivity times λ is 18.9 × 10⁻¹⁶ Ω m² in the ab plane and 2000 along c, with a harmonic mean of 28.3. A product of over 999 isn't given as a value, since it is only rough, and the k-mesh's noise can make it far too low."]}, "run_times": {"this_property": ["r²SCAN single point with band energies, 7 runs (14 atoms, 432 k-points, spin-polarised): from 16 s (bands at 50 k-points) to 39 s (bands at 624 k-points) on 16 vCPUs (AMD EPYC), summing to 3.5 min.", "BoltzTraP2, band interpolation and Boltzmann transport, 4 runs (14 atoms, 12 bands): from 5 s (50 irreducible k-points) to 9 s (624 irreducible k-points) on 4 vCPUs (AMD EPYC), summing to 28 s.", "Together these used 58 vCPU-minutes."]}}